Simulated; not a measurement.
{"formula": "Y3Mg3Pt2Cu", "space_group": "P-62m", "property": "electron–phonon coupling and superconductivity", "method": {"name": "Harmonic phonons and their coupling to the electrons by linear response in r²SCAN, without spin–orbit coupling, and then the isotropic Eliashberg equations, with an assumed μ* of 0.13, the conventional value (arXiv:cond-mat/9604124), which we take at the phonons' root mean square energy", "program": "dft", "known_error": "In our tests on 39 superconductors it gave 0.3 to 5.5 times the measured transition temperature, and typically 1.3 times, on 20 its λ was typically 1.5 times the value inferred from experiment, and a few metals that hardly superconduct, or don't, got transitions of up to 12 K."}, "notes": ["The mesh of phonons stands for a supercell 12 Å wide. The electrons' smearing of 0.4 eV, with which the phonons were calculated, can hide a weak charge-density wave. For the sums over the Fermi surface, the phonons and their coupling were interpolated onto a much denser mesh.", "Spin–orbit coupling is left out, which may matter with Pt.", "Our own script gets the gap at 0 K, which is Δ and not 2Δ, from the isotropic transition by Mitrović's fit, the coherence length from that gap, and the penetration depth from λ and the plasma energy, as means over directions for a crystal without defects."], "caution": "Some of these results are doubtful; see the notes after them.", "values": {"electron_phonon_coupling_lambda": 0.45, "lambda_by_the_element_that_moves": {"Y": 0.18, "Mg": 0.06, "Pt": 0.15, "Cu": 0.06}, "three_lowest_branches_share_of_lambda_percent": 22, "most_strongly_coupled_share_of_the_zone_that_gives_half_of_lambda_percent": 43, "superconducting_temperature_K": 0.45, "superconducting_temperature_at_other_mu_star_K": {"0.10": 0.89, "0.16": 0.19}, "superconducting_temperature_anisotropic_K": 0.48, "superconducting_temperature_by_mcmillans_formula_K": 0.53, "superconducting_temperature_by_allen_and_dynes_formula_K": 0.53, "superconducting_gap_meV": 0.069, "london_penetration_depth_nm": 62, "coherence_length_nm": 860, "sommerfeld_coefficient_with_phonon_enhancement_mJ_per_K2_per_mol_of_formula_units": 22, "states_of_both_spins_at_fermi_level_per_eV_per_atom": 0.72, "plasma_energy_eV": 3.8, "root_mean_square_fermi_speed_1e6_m_per_s": 0.41, "coupling_weighted_logarithmic_mean_phonon_energy_meV": 12, "coupling_weighted_root_mean_square_phonon_energy_meV": 15, "lambda_times_mean_square_phonon_energy_meV2": 96, "phonon_energy_below_which_half_of_lambda_lies_meV": 12, "highest_phonon_energy_meV": 35}, "structure": {"cell": {"a": 7.457, "c": 3.956}, "sites": [["Y", "3f", 0.4161, 0, 0], ["Mg", "3g", 0.7569, 0, 0.5], ["Pt", "2d", "1/3", "2/3", 0.5], ["Cu", "1a", 0, 0, 0]], "relaxed_in": "r²SCAN", "starting_structure": "a calculated one from the Open Quantum Materials Database"}, "ground_state": {"method": "r²SCAN", "program": "dft", "energy_above_hull_meV_per_atom": 0, "magnetic_order": "none"}, "notes_on_the_results": {"notes": ["The anisotropic transition temperature is from equations that let the gap vary over the Fermi surface, and follow the density of states away from the Fermi level. At a quarter of that temperature, the middle 90% of the states at the Fermi level have gaps of 0.059 to 0.080 meV, a spread of 29% of their mean. With a transition under 1 K, that spread is unsure, and isn't among the values.", "With an eighth of the points on the mesh for the Fermi surface, λ comes out within 1%, and the transition within 0.1 K. The full mesh's density of states is within 3% of the converged one. The phonons' own mesh wasn't refined. At q = (0, 0, 0.5) and q = (0.5, 0, 0.5) in the reciprocal axes of the cell that is given, where a distortion would double the primitive cell, the phonons are merely interpolated, so an instability there could be missed."]}, "run_times": {"this_property": ["r²SCAN single point, 2 runs (9 atoms): 5 s (54 k-points) and 29 s (588 k-points) on 4 vCPUs (Intel Xeon).", "r²SCAN relaxation (9 atoms, 250 k-points, 5 steps): 53 s on 4 vCPUs (Intel Xeon).", "r²SCAN relaxation (9 atoms, 588 k-points, 6 steps): 21 s on 16 vCPUs (Intel Xeon).", "r²SCAN DFPT electron–phonon coupling with its ground state, Boltzmann resistivity and Eliashberg equations (9 atoms, 324 k-points, 12-point q-mesh, 6,144-point fine k- and q-mesh): 9.2 min on 60 vCPUs (Intel Xeon).", "Together these used 9.4 vCPU-hours."]}}